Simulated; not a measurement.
{"formula": "Pd6Au2In", "space_group": "C2/m", "property": "relaxed structure and formation energy", "method": {"name": "r²SCAN", "program": "dft", "known_error": "On alloys and other crystals with few anions or none in our tests, it missed measured formation enthalpies by 0.05 eV per atom and volumes by 1.5% on average. Its competing phases and elements may have used any of our builds. Put on one zero, their energies agreed within 0.13 meV per atom in nine of ten, but about one magnetic run in fifty ended in another state."}, "notes": ["A learned potential took the relaxation's first steps, and DFT finished it. No distortion of lower symmetry was looked for, except any that an order of spins or orbitals brings, so the crystal may be unstable against one.", "The values with spin–orbit coupling rest on a further run, with no atom moved. All the others leave it out.", "The hull is built from a list of measured and predicted phases of these elements, in the same method. Most of those were relaxed by a learned potential and then loosely by DFT, which in a few left the potential's cell as it was.", "In our tests the cohesive energies of 22 transition metals missed by 0.4 eV per atom on average, and a compound carries its elements' errors in proportion.", "The states at the Fermi level are averaged over about 0.1 eV.", "A label such as Pd1 counts that element's sites, in the structure's order.", "The formation energy is relative to fcc Pd (ferromagnetic in r²SCAN, unlike the real metal; the moments lower that metal by about 10 meV per Pd atom), fcc Au and tetragonal In.", "Our list of phases has no other structure of this formula, so none was compared."], "values": {"formation_energy_eV_per_atom": -0.257, "energy_above_hull_meV_per_atom": 22, "cohesive_energy_eV_per_atom": 4.02, "band_gap_eV": 0.0, "states_at_fermi_level_per_eV_per_atom": 0.61, "unenhanced_sommerfeld_coefficient_mJ_per_K2_per_mol_of_atoms": 1.43, "density_g_per_cm3": 13.27, "volume_Å3_per_atom": 15.95, "magnetic_order": "none", "formation_energy_with_spin_orbit_eV_per_atom": -0.261, "band_gap_with_spin_orbit_eV": 0.0, "states_at_fermi_level_with_spin_orbit_per_eV_per_atom": 0.6, "dimensions_of_bonding": 3, "is_polar": false, "nearest_neighbours_Å": {"Pd–Au": 2.75, "Pd–Pd": 2.75, "Pd–In": 2.78}, "neighbours": {"Pd1": "3 Au (1 at 2.77 and 2 at 2.80 Å), 8 Pd at 2.78 to 2.89 Å and 1 In at 2.80 Å [cuboctahedron]", "Pd2": "9 Pd at 2.75 to 2.85 Å and 3 Au (1 at 2.75 and 2 at 2.83 Å) [cuboctahedron]", "Pd3": "3 In (2 at 2.78 and 1 at 2.85 Å), 5 Pd (1 at 2.80, 2 at 2.89 and 2 at 2.91 Å) and 4 Au (2 at 2.82, 1 at 2.83 and 1 at 2.84 Å) [cuboctahedron]", "Au": "10 Pd at 2.75 to 2.84 Å and 2 In at 2.94 Å [cuboctahedron]", "In": "8 Pd (4 at 2.78, 2 at 2.80 and 2 at 2.85 Å) and 4 Au at 2.94 Å [cuboctahedron]"}, "lowest_mixture_of_other_formulas": [{"formula": "Pd4In", "space_group": "I4/m", "share_of_atoms": 0.556, "formation_energy_eV_per_atom": -0.414, "structure_is_from": "our own calculations"}, {"formula": "PdAu", "space_group": "I4_1/amd", "share_of_atoms": 0.444, "formation_energy_eV_per_atom": -0.111, "structure_is_from": "our own calculations"}], "energy_above_that_mixture_meV_per_atom": 22}, "structure": {"cell": {"a": 8.713, "b": 4.082, "c": 8.372, "beta": 105.41}, "sites": [["Pd", "4i", 0.0054, 0, 0.3356], ["Pd", "4i", 0.3365, 0, 0.4442], ["Pd", "4i", 0.3384, 0, 0.1108], ["Au", "4i", 0.3243, 0, 0.7694], ["In", "2a", 0, 0, 0]], "relaxed_in": "r²SCAN", "before_relaxation": {"source": "a calculated one from the Alexandria database", "space_group": "C2/m", "cell": {"a": 8.792, "b": 4.144, "c": 8.419, "beta": 105.37}, "sites": [["Pd", "4i", 0.006, 0, 0.3356], ["Pd", "4i", 0.337, 0, 0.4442], ["Pd", "4i", 0.3384, 0, 0.111], ["Au", "4i", 0.3236, 0, 0.7693], ["In", "2a", 0, 0, 0]]}}, "notes_on_the_results": {"notes": ["The relaxed crystal is itself among the listed phases, one from Alexandria.", "No lower state came from starting with parallel or opposed spins."]}, "run_times": {"relaxation_and_ground_state": ["The learned potential PET-MAD, first guess at the structure, which DFT may not use (9 atoms): 11 s on 4 vCPUs (AMD EPYC).", "r²SCAN single point, 4 runs (9 atoms): from 14 s (240 k-points, light settings) to 21 s (288 k-points, light settings) on 4 vCPUs (AMD EPYC), summing to 72 s.", "r²SCAN single point, 9 runs: from 9 s (9 atoms, 240 k-points, spin-polarised, light settings) to 42 s (18 atoms, 120 k-points, spin-polarised, light settings) on 16 vCPUs (AMD EPYC), summing to 2.8 min.", "r²SCAN relaxation, 2 runs (9 atoms): 12 s (288 k-points, 5 steps) and 19 s (576 k-points, 4 steps) on 16 vCPUs (AMD EPYC).", "r²SCAN single point with band energies (9 atoms, 300 k-points, bands at 414 k-points): 22 s on 16 vCPUs (AMD EPYC).", "r²SCAN single point with density of states (9 atoms, 144 k-points, 1,152-point k-mesh for the density of states): 14 s on 16 vCPUs (AMD EPYC).", "r²SCAN+SOC single point with density of states (9 atoms, 144 k-points, 1,152-point k-mesh for the density of states): 38 s on 16 vCPUs (AMD EPYC).", "Together these used 78 vCPU-minutes."]}}